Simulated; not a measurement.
{"subject": "A step of wet etching: the Si–Ge bond of Si(OH)₂F–GeH₃, attacked in water by HO₂⁻, as an oxidant, with 3 further water molecules", "context": "The cluster is a free molecule that stands for one site of SiGe, with no lattice to hold it. The etchant is met in the SC-1 clean. Clusters and etchants are crossed systematically, so this needn't be a workable etch, and one step's rate isn't a film's etch rate.", "cluster_smiles": "O[Si:1](O)(F)[GeH3:2]", "etchant_smiles": "[O-:3][OH:4]", "numbered_atoms": "1 is the centre, 2 leaves it, and 3 or an atom like it attacks, and parts from 4. Protons on N, O, S and halogens are free to move, so the names are of the starting forms.", "total_charge": -1, "method": {"search": "A learned potential (OrbMol-v2), with a correction for the solvent that we fitted to DFT, searched at random for the complexes, intermediates and saddles, with protons passing directly or by way of the other molecules. It kept only paths on which the named etchant breaks the named bond, though a water may bind the centre too, and which leave the cluster's other bonds whole. So an attack by another of the molecules, on another bond or on a capping group may be faster. Most of that search ran on a quicker network that we taught to copy the potential, which then refined the lowest. All structures are closed shells, so no path by way of radicals, or of the solid's own electrons and holes, was searched.", "structures_and_vibrations": "B3LYP-D4 in PySCF, in a C-PCM continuum of water with SMD's radii (but at least 2 Å for metals), then converged the lowest candidates, followed each saddle downhill to both its ends by relaxations in short steps, and gave the vibrations, by differences of its forces. Its basis is def2-SVP on H to F, and def2-TZVP on heavier atoms without the main groups' f functions, with diffuse functions on N, chalcogens and halogens. Every structure, vibration and energy here is from DFT or beyond. ", "energies": "Final energies are single points by PySCF, in the def2-TZVPD basis with density fitting, in SMD's continuum of water at 25 °C, with SMD18's radii for Br and I and at least 2 Å for each metal. Elements past Kr have def2's scalar-relativistic core potentials, and there is no other relativity, no spin–orbit coupling and no counterpoise correction. The second continuum is C-PCM, with 1.2 times the van der Waals radii (1.32 Å for H, and at least 2.4 Å for metals) and no surface tensions. The values in a vacuum are on the same structures. There most ions with two or more negative charges don't bind their last electrons, which only the basis holds in. CCSD(T) is a composite estimate of its basis limit in a vacuum, with ωB97M-V's solvation energy added: Hartree–Fock in quadruple zeta, MP2's correlation extrapolated from triple and quadruple zeta (both by PySCF), and Psi4's DLPNO-CCSD(T) less its local MP2 in triple zeta, with its normal cut-offs, but for a tight one on pairs and looser ones on triples. The bases are jun-cc-pV(n+d)Z for H, B to F and Al to Cl, cc-pwCVnZ for the d block, and aug-cc-pwCVnZ less its highest diffuse shell for the heavier p block, with core potentials from Cu on. The d block's outer cores and the heavier p block's d shells are correlated, and other cores are frozen. On 14 small reactions of ours, the local approximation was 0.014 eV (0.6% of their mean size) from canonical CCSD(T) on average, and at most 0.04 eV (3%), and bound every complex a little too weakly.", "charges_and_bond_orders": "Charges, Wiberg's bond orders (both in intrinsic atomic orbitals) and frontier levels are ωB97M-V's in SMD. Atoms are numbered by their lines in that point's own structure, and angles are in degrees.", "free_energies": "A free energy adds to each method's energy the zero-point and thermal terms of a rigid rotor and harmonic oscillator, with Grimme's free-rotor entropy for soft modes, at 1 mol/L. Each state is the lowest arrangement that was found for it, with no symmetry number or entropy of conformers, so values are for one bond. Changes of conformer and of hydrogen bonds, the moves of protons away from an intermediate's centre or within the reactants' and products' complexes, and a metal's uptake of water are all taken to be fast.", "barriers_and_rates": "The barrier is the largest rise in free energy along the path, from the separate reactants, their complex, or any intermediate that is reached before that rise's top. B3LYP-D4, with estimated thermal terms, judges which minima off the path are so reached. But where such a minimum seemed deep enough to raise the barrier, and its way in lay within about 30 kJ/mol of that top, ωB97M-V at 25 °C settles it for all methods. Every method's barrier is along the path that is lowest by ωB97M-V, which needn't be its own lowest. Rates are Eyring's, with no tunnelling or recrossing. The continuum is that of pure water at 25 °C at every temperature, which is a rough stand-in for a hot or concentrated bath, and its own entropy is counted in the energy. Bringing molecules together costs a gas's entropy here, so a barrier from the separate reactants probably grows too fast with temperature, by roughly 15 kJ/mol in 100 K, and these rates give no reliable activation energy."}, "known_errors": "These calculations missed their check against measurements, in every method. On 31 measured rates of molecules in water, ωB97M-V's barriers are 13 kJ/mol (17%) off on average, which is over a hundredfold in rate. It orders 49 of 53 clearly different pairs of molecules' rates rightly, but its differences are about as far off as the measured ones are large. Against 19 etch rates of Si, Ge and their compounds, each taken as one site's barrier, it's 27 kJ/mol (30%) off, and orders only 16 of 21 clear pairs rightly, so it doesn't predict selectivities. Its 22 activation energies are 30 kJ/mol (51%) too low on average. No molecule tested an oxidation, fluoride's attack on Si, or any bond of Si or Ge but Si–O, and nothing tested HfO₂, ZrO₂, a low-k film or any III–V compound but AlN. For bonds of Ge, ωB97M-V rightly makes SiGe slower than Si in TMAH, but with a barrier 40 kJ/mol (46%) too high. That of Ge in H₂O₂ is 57 (83%) too high, which wrongly makes it slower than Si there, though it really etches far faster. In our oxidations by peroxides, ωB97M-V is on average 14 kJ/mol (about 12% of the barrier) above CCSD(T) at 100 highest saddles whose O–O is over 1.7 Å, by up to 49, but on average level with it at 292 shorter ones. So a barrier with a long O–O is probably too high, and its choice between two mechanisms with unlike O–O lengths is unreliable. The products' complex is the lowest oxidised form that was found, which may lie further steps beyond the last saddle. In our own tests, three new searches in place of the one, with an earlier and less thorough way of following them up, moved 102 barriers by 4 kJ/mol (6%) on average, 13 of them by over 10, and by at most 26. Converging and vibrating the structures again in a triple-zeta basis on every atom moved 21 smaller cases' barriers by 1.2 kJ/mol (1.4%) on average, and by at most 4. The forces leave out the grid's response. Adding it, on a finer grid, moved 34 structures' free energies by 0.3 kJ/mol on average (0.4% of a typical barrier), and by at most 3.", "separate_reactants": {"about": "The zero of every level is the cluster alone at 1 mol/L, and the etchant together with its waters at 1 mol/L, each in the continuum. The etchant's waters are arranged as in a further search, for forms with fewer hydrogen bonds, whose softer vibrations lower the free energy. ", "cluster": {"centre": "Si2", "centre's_charge": 1.64, "centre's_neighbours": [{"atoms": "Si2–Ge5", "group": "GeH₃, which leaves", "length_ang": 2.38, "bond_order": 0.9, "charge": 0.14}, {"atoms": "Si2–O1", "group": "OH", "length_ang": 1.636, "bond_order": 0.77, "charge": -0.91, "hydrogen_bonds_accepted": 0, "angle_from_the_leaving_atom": 115}, {"atoms": "Si2–O3", "group": "OH", "length_ang": 1.636, "bond_order": 0.77, "charge": -0.91, "hydrogen_bonds_accepted": 0, "angle_from_the_leaving_atom": 115}, {"atoms": "Si2–F4", "group": "F", "length_ang": 1.628, "bond_order": 0.6, "charge": -0.59, "hydrogen_bonds_accepted": 0, "angle_from_the_leaving_atom": 108}], "highest_filled_eV": -10.165, "lowest_empty_eV": 0.762}, "etchant_with_its_waters": {"molecules": "HO₂⁻ + 3 H₂O", "highest_filled_eV": -8.871, "imaginary_modes_counted_as_real_per_cm": ["54i"]}}, "mechanism": "oxidation in several steps", "lowest_path_found": [{"point": "the reactants' complex", "molecules": "GeSiH₄O₂F⁻ + H₂O₂ + 3 H₂O", "free_energy_at_25_C_kJ_per_mol": {"ωB97M-V": -6.6, "PBE0-D3(BJ)": -12.5, "r²SCAN-D4": -14.2, "LC-ωPBE-D3(BJ)": -3.0, "ωB97M-V in C-PCM": -15.9}, "energy_without_thermal_terms_by_ωB97M-V_kJ_per_mol": -86.3, "centre": "Si2", "centre's_charge": 1.61, "centre's_neighbours": [{"atoms": "Si2–Ge5", "group": "GeH₃, which leaves", "length_ang": 2.39, "bond_order": 0.85, "charge": 0.07}, {"atoms": "Si2–O1", "group": "OH", "length_ang": 1.648, "bond_order": 0.74, "charge": -0.95, "hydrogen_bonds_accepted": 0, "angle_from_the_leaving_atom": 110}, {"atoms": "Si2–O3", "group": "O", "length_ang": 1.584, "bond_order": 0.98, "charge": -1.07, "hydrogen_bonds_accepted": 2, "angle_from_the_leaving_atom": 112}, {"atoms": "Si2–F4", "group": "F", "length_ang": 1.643, "bond_order": 0.57, "charge": -0.61, "hydrogen_bonds_accepted": 0, "angle_from_the_leaving_atom": 106}]}, {"point": "saddle 1", "what": "Between the two ends of its descents, Si2–O6 forms.", "unstable_mode_per_cm": "7, which isn't imaginary", "that_mode_mostly_changes": ["Si2–O6"], "free_energy_at_25_C_kJ_per_mol": {"ωB97M-V": 26.2, "PBE0-D3(BJ)": 23.0, "r²SCAN-D4": 15.6, "LC-ωPBE-D3(BJ)": 31.8, "ωB97M-V in C-PCM": 16.1}, "energy_without_thermal_terms_by_ωB97M-V_kJ_per_mol": -56.5, "centre": "Si2", "centre's_charge": 1.63, "centre's_neighbours": [{"atoms": "Si2–Ge5", "group": "GeH₃, which leaves", "length_ang": 2.379, "bond_order": 0.88, "charge": 0.12}, {"atoms": "Si2–O1", "group": "OH", "length_ang": 1.632, "bond_order": 0.78, "charge": -0.95, "hydrogen_bonds_accepted": 0, "angle_from_the_leaving_atom": 115}, {"atoms": "Si2–O3", "group": "OH", "length_ang": 1.633, "bond_order": 0.78, "charge": -0.95, "hydrogen_bonds_accepted": 0, "angle_from_the_leaving_atom": 114}, {"atoms": "Si2–F4", "group": "F", "length_ang": 1.632, "bond_order": 0.59, "charge": -0.6, "hydrogen_bonds_accepted": 0, "angle_from_the_leaving_atom": 107}, {"atoms": "Si2–O6", "group": "O(O)", "length_ang": 3.115, "bond_order": 0.04, "charge": -0.58, "hydrogen_bonds_accepted": 2, "angle_from_the_leaving_atom": 72}]}, {"point": "intermediate 1", "what": "an adduct", "molecules": "GeSiH₆O₄F⁻ + 3 H₂O", "free_energy_at_25_C_kJ_per_mol": {"ωB97M-V": -14.3, "PBE0-D3(BJ)": -9.1, "r²SCAN-D4": -18.1, "LC-ωPBE-D3(BJ)": -3.5, "ωB97M-V in C-PCM": -26.3}, "energy_without_thermal_terms_by_ωB97M-V_kJ_per_mol": -97.2, "centre": "Si2", "centre's_charge": 1.61, "centre's_neighbours": [{"atoms": "Si2–Ge5", "group": "GeH₃, which leaves", "length_ang": 2.419, "bond_order": 0.81, "charge": 0.08}, {"atoms": "Si2–O1", "group": "OH", "length_ang": 1.684, "bond_order": 0.7, "charge": -0.93, "hydrogen_bonds_accepted": 0, "angle_from_the_leaving_atom": 124}, {"atoms": "Si2–O3", "group": "OH", "length_ang": 1.675, "bond_order": 0.71, "charge": -0.94, "hydrogen_bonds_accepted": 0, "angle_from_the_leaving_atom": 121}, {"atoms": "Si2–F4", "group": "F", "length_ang": 1.722, "bond_order": 0.46, "charge": -0.66, "hydrogen_bonds_accepted": 0, "angle_from_the_leaving_atom": 87}, {"atoms": "Si2–O6", "group": "O(O)", "length_ang": 1.829, "bond_order": 0.5, "charge": -0.56, "hydrogen_bonds_accepted": 1, "angle_from_the_leaving_atom": 84}]}, {"point": "saddle 2", "what": "Between the two ends of its descents, Ge5–O6 forms, Si2–Ge5 breaks and O6–O7 breaks.", "unstable_mode_per_cm": "437i", "that_mode_mostly_changes": ["O6–O7", "Ge5–O6"], "free_energy_at_25_C_kJ_per_mol": {"ωB97M-V": 17.9, "PBE0-D3(BJ)": 10.3, "r²SCAN-D4": -23.0, "LC-ωPBE-D3(BJ)": 46.3, "ωB97M-V in C-PCM": 7.9}, "energy_without_thermal_terms_by_ωB97M-V_kJ_per_mol": -63.4, "centre": "Si2", "centre's_charge": 1.71, "centre's_neighbours": [{"atoms": "Si2–Ge5", "group": "GeH₃, which leaves", "length_ang": 2.537, "bond_order": 0.58, "charge": 0.1}, {"atoms": "Si2–O1", "group": "OH", "length_ang": 1.667, "bond_order": 0.69, "charge": -0.91, "hydrogen_bonds_accepted": 1, "angle_from_the_leaving_atom": 95}, {"atoms": "Si2–O3", "group": "OH", "length_ang": 1.673, "bond_order": 0.7, "charge": -0.92, "hydrogen_bonds_accepted": 0, "angle_from_the_leaving_atom": 89}, {"atoms": "Si2–F4", "group": "F", "length_ang": 1.695, "bond_order": 0.51, "charge": -0.62, "hydrogen_bonds_accepted": 0, "angle_from_the_leaving_atom": 165}, {"atoms": "Si2–O6", "group": "O(O)", "length_ang": 1.692, "bond_order": 0.68, "charge": -0.59, "hydrogen_bonds_accepted": 0, "angle_from_the_leaving_atom": 72}], "other_changing_bonds": [{"atoms": "Ge5–O6", "length_ang": 2.585, "bond_order": 0.17}, {"atoms": "O6–O7", "length_ang": 1.654, "bond_order": 0.78}]}, {"point": "the products' complex", "molecules": "GeSiH₄O₃F⁻ + 4 H₂O", "free_energy_at_25_C_kJ_per_mol": {"ωB97M-V": -470.1, "PBE0-D3(BJ)": -454.4, "r²SCAN-D4": -467.2, "LC-ωPBE-D3(BJ)": -460.4, "ωB97M-V in C-PCM": -472.3}, "energy_without_thermal_terms_by_ωB97M-V_kJ_per_mol": -556.6, "centre": "Si2", "centre's_charge": 1.91, "centre's_neighbours": [{"atoms": "Si2–Ge5", "group": "GeH₃(O), which leaves", "length_ang": 3.156, "bond_order": 0, "charge": 0.83}, {"atoms": "Si2–O1", "group": "O", "length_ang": 1.58, "bond_order": 0.98, "charge": -1.1, "hydrogen_bonds_accepted": 2}, {"atoms": "Si2–O3", "group": "OH", "length_ang": 1.648, "bond_order": 0.72, "charge": -0.96, "hydrogen_bonds_accepted": 0}, {"atoms": "Si2–F4", "group": "F", "length_ang": 1.637, "bond_order": 0.58, "charge": -0.61, "hydrogen_bonds_accepted": 0}, {"atoms": "Si2–O6", "group": "O(Ge)", "length_ang": 1.638, "bond_order": 0.73, "charge": -1.0, "hydrogen_bonds_accepted": 0}]}], "barrier": {"at_25_C_kJ_per_mol": {"ωB97M-V": 32.7, "PBE0-D3(BJ)": 35.5, "r²SCAN-D4": 29.8, "LC-ωPBE-D3(BJ)": 49.8, "ωB97M-V in C-PCM": 34.1}, "range_over_the_methods_kJ_per_mol": 20.0, "that_range_as_percent_of_ωB97M-V's_barrier": 61, "by_ωB97M-V_it_runs": "from the reactants' complex to saddle 1", "its_parts_by_ωB97M-V_kJ_per_mol": {"energy_in_a_vacuum": 18.8, "the_continuum": 10.9, "zero_point_energy": -2.1, "thermal_enthalpy": -3.3, "minus_T_times_entropy": 8.4}, "the_same_rise_by_the_structures'_B3LYP-D4_kJ_per_mol": 36.4}, "rates": [{"celsius": 25, "barrier_by_ωB97M-V_kJ_per_mol": 32.7, "log10_of_the_rate_per_second_with_1_mol_per_L_of_etchant": {"ωB97M-V": 7.1, "PBE0-D3(BJ)": 6.6, "r²SCAN-D4": 7.6, "LC-ωPBE-D3(BJ)": 4.1, "ωB97M-V in C-PCM": 6.8}, "log10_of_the_dilute_rate_constant_from_the_separate_reactants_by_ωB97M-V_L_per_mol_s": 8.2}, {"celsius": 80, "barrier_by_ωB97M-V_kJ_per_mol": 39.2, "log10_of_the_rate_per_second_with_1_mol_per_L_of_etchant": {"ωB97M-V": 7.1, "PBE0-D3(BJ)": 7.4, "r²SCAN-D4": 8.3, "LC-ωPBE-D3(BJ)": 4.2, "ωB97M-V in C-PCM": 7.7}}], "net_reaction": {"about": "That bond's reaction with the neutral reagent, between separate molecules in the continuum with no explicit water, each at 1 mol/L but for water, which is pure. The path's own products may differ from these, as by taking up water. Against eight measured equilibria, ωB97M-V's net reactions are 28 kJ/mol (109%) too favourable for the four in which HF replaces a borate's OH, and 6 (47%) off on average for the rest.", "smiles": "OO + O[Si](O)(F)[GeH3] >> O + O[Si](O)(F)[O][GeH3]", "free_energy_at_25_C_kJ_per_mol": {"ωB97M-V": -471.4, "PBE0-D3(BJ)": -451.1, "r²SCAN-D4": -462.8, "LC-ωPBE-D3(BJ)": -464.6, "CCSD(T)": -480.0, "ωB97M-V in C-PCM": -469.5}, "energy_without_thermal_terms_by_ωB97M-V_kJ_per_mol": -486.8}, "starts_in_the_search": 9218, "doubts": ["Some of these results are doubtful; see the notes after them."], "series": ["Si–GeH₃, with OH or F on the centre, in which what changes is the number of F groups on the centre", "Si(OH)₂F–GeH₃ with each etchant"], "structures_ang": {"the separate cluster": ["O 0.537 -1.932 0.623", "Si 0.707 -0.336 0.307", "O 1.909 -0.325 -0.802", "F 1.263 0.384 1.657", "Ge -1.282 0.798 -0.342", "H -0.150 -2.229 1.241", "H 2.162 0.509 -1.227", "H -1.829 0.169 -1.636", "H -2.340 0.675 0.769", "H -0.977 2.286 -0.590"], "the reactants' complex": ["O -1.143 -0.657 2.385", "Si -0.910 -1.459 0.965", "O 0.570 -1.457 0.400", "F -1.376 -2.976 1.387", "Ge -2.491 -0.724 -0.670", "O 1.844 1.522 0.645", "O 2.441 0.235 0.902", "O 0.916 -1.167 -2.201", "O 1.503 1.461 -1.995", "O -0.300 1.900 2.279", "H -0.848 0.292 2.407", "H 0.057 2.232 3.116", "H -3.961 -0.878 -0.215", "H -2.279 0.772 -0.999", "H -2.350 -1.493 -2.005", "H 1.672 -0.422 0.746", "H 0.056 -1.321 -2.622", "H 0.757 -1.329 -1.221", "H 1.290 0.501 -2.154", "H 2.328 1.622 -2.478", "H 1.736 1.538 -0.353", "H 0.485 1.806 1.683"], "saddle 1": ["O -2.107 -0.020 0.864", "Si -1.018 -0.510 1.976", "O -0.408 0.689 2.903", "F -1.937 -1.342 3.037", "Ge 0.633 -2.013 1.156", "O 0.454 0.869 -0.398", "O -0.816 1.402 -0.903", "O 1.106 2.386 1.544", "O 1.508 -0.600 -2.285", "O -0.791 0.313 -3.446", "H -1.732 0.537 0.117", "H 0.167 1.383 2.464", "H 0.259 -2.551 -0.240", "H 2.014 -1.338 1.064", "H 0.781 -3.238 2.092", "H -0.875 1.035 -1.822", "H 0.709 3.261 1.424", "H 0.868 1.850 0.698", "H 1.459 -1.517 -1.976", "H 1.139 -0.052 -1.516", "H -1.455 -0.385 -3.555", "H 0.042 -0.160 -3.198"], "intermediate 1": ["O -3.143 -0.200 0.402", "Si -1.617 -0.762 0.838", "O -0.769 0.224 1.893", "F -2.309 -1.623 2.158", "Ge -0.707 -2.883 0.111", "O -0.843 -0.108 -0.685", "O -1.211 1.271 -1.036", "O 1.742 -0.363 -1.451", "O 0.576 2.374 0.686", "O 2.949 1.862 -0.501", "H -3.097 0.427 -0.337", "H -0.222 0.930 1.493", "H -1.824 -3.961 0.065", "H -0.008 -2.961 -1.269", "H 0.327 -3.427 1.133", "H -0.585 1.803 -0.481", "H 0.789 -0.295 -1.175", "H 1.720 -0.469 -2.414", "H 0.502 3.275 1.035", "H 1.496 2.283 0.321", "H 3.650 1.580 0.106", "H 2.586 1.023 -0.890"], "saddle 2": ["O 0.248 1.234 0.610", "Si 0.724 0.675 -0.887", "O 1.781 1.669 -1.720", "F -0.639 1.207 -1.740", "Ge 2.720 -0.631 -0.023", "O 0.445 -0.963 -1.204", "O -1.016 -1.413 -1.836", "O -2.456 1.512 0.939", "O -0.181 -0.891 2.388", "O -2.347 -1.229 0.615", "H -0.704 1.502 0.680", "H 1.366 2.360 -2.261", "H 3.607 -1.283 -1.119", "H 3.672 0.358 0.722", "H 2.439 -1.759 1.008", "H -1.270 -0.570 -2.258", "H -2.941 1.940 0.218", "H -2.551 0.540 0.773", "H 0.084 -0.118 1.839", "H 0.539 -1.528 2.261", "H -1.914 -1.349 -0.264", "H -1.605 -1.262 1.259"], "the products' complex": ["O 0.415 0.966 -1.569", "Si 0.268 -0.606 -1.518", "O 1.315 -1.395 -0.521", "F 0.625 -1.280 -2.966", "Ge -1.934 -2.558 -0.378", "O -1.266 -1.086 -1.205", "O 1.793 0.093 1.710", "O -0.911 0.554 2.137", "O 2.267 2.139 -0.109", "O -1.319 2.195 -0.013", "H 0.848 0.263 1.943", "H 1.602 1.697 -0.723", "H -1.235 -3.791 -0.973", "H -3.435 -2.523 -0.693", "H -1.650 -2.408 1.126", "H 2.055 0.881 1.176", "H -1.363 -0.273 1.910", "H -1.104 1.163 1.377", "H 3.122 2.057 -0.556", "H 1.529 -0.926 0.327", "H -0.661 1.762 -0.645", "H -0.960 3.076 0.165"]}, "notes_on_the_results": {"doubts": ["For saddle 1: the surface is so flat that the vibrations don't confirm it as a saddle."]}, "run_times": ["search by a learned potential (OrbMol-v2) plus a model of solvation, 3 runs (11 to 22 atoms): 71 to 1,037 s each on 16 vCPUs (AMD EPYC, Intel Xeon).", "convergence of saddles, with the descents to their ends, by B3LYP-D4 in C-PCM water, in PySCF, 2 runs (22 atoms): 547 to 569 s each on 8 vCPUs (AMD EPYC, Intel Xeon).", "relaxation of the lowest candidates by B3LYP-D4 in C-PCM water, in PySCF, 3 runs (22 atoms): 275 to 310 s each on 8 vCPUs (AMD EPYC, Intel Xeon).", "vibrations by B3LYP-D4 in C-PCM water, in PySCF, 5 runs (22 atoms): 568 to 754 s each on 16 vCPUs (AMD EPYC, Intel Xeon).", "search by a learned potential (OrbMol-v2) plus a model of solvation, 3 runs (3 to 10 atoms): 10 to 236 s each on 4 vCPUs (AMD EPYC).", "relaxation of the lowest candidates by B3LYP-D4 in C-PCM water, in PySCF, 5 runs (3 to 12 atoms): 17 to 231 s each on 4 vCPUs (AMD EPYC, Intel Xeon).", "vibrations by B3LYP-D4 in C-PCM water, in PySCF, 5 runs (3 to 12 atoms): 7 to 260 s each on 4 vCPUs (AMD EPYC, Intel Xeon).", "def2-TZVPD single points in PySCF, in four functionals in SMD water, and in ωB97M-V also in C-PCM and a vacuum, 10 runs (3 to 22 atoms): 18 to 765 s each on 4 vCPUs (AMD EPYC, Intel Xeon)."]}